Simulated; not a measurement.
{"formula": "YMg4Ag5", "space_group": "P4/mmm", "property": "orbital make-up of the electronic states", "method": {"name": "r²SCAN, with Löwdin's projections of the states", "program": "our DFT code", "known_error": "In our tests on 61 crystals, our DFT code and VASP agreed within 0.05 eV on a centre and 1 point on a share nine times in ten, but another choice of orbitals often changes a share by 10 to 60% of itself, and typically moves a centre by 0.1 eV, or by 0.3 for an early metal's d and 0.7 for a metal's p."}, "notes": ["Our DFT code projects the states on free atoms' orbitals, made orthogonal by Löwdin's method, and our own script averages over energy, so counts and shares are approximate.", "A shell's centre is the mean energy of the middle 80% of its filled states, over all its element's atoms, and its marks are the means around their 10% and 90% points. Its count includes its share of the bonds, so a formally empty shell has one too.", "Energies are from the Fermi level, and states are counted down to −12 eV, or −17 for Y 4d. A shell may have gaps between its marks, so its centre is a mean and needn't be a level. Weight in a distant band can pull a mark far out, and the centre too.", "Densities of states are of both spins, and are converged to about 5%, except beside narrow peaks and in dips. Those at the Fermi level are averaged over about 0.1 eV, so beside a steep edge they take in its tail.", "The d shell of Y is wide enough to take in part of the neighbours' states, so its weight in the filled states and at the Fermi level can be too high."], "caution": "Some of these results are doubtful; see the notes after them.", "values": {"filled_shells": {"Y 4d": {"electrons_per_atom": 2.3, "centre_eV": -1.84, "lower_mark_eV": -5.3, "upper_mark_eV": -0.2}, "Ag 4d": {"electrons_per_atom": 9.9, "centre_eV": -5.28, "lower_mark_eV": -5.9, "upper_mark_eV": -4.6}}, "states_at_the_fermi_level_per_eV_per_atom": 0.36, "mean_states_per_eV_per_atom_in_ranges_from_the_fermi_level": {"−1.5 to 0 eV": 0.36, "−0.3 to 0 eV": 0.39, "0 to 0.3 eV": 0.38, "0 to 1.5 eV": 0.38}, "shares_at_the_fermi_level_percent": {"Y 4d": 26, "Ag 4d": 5, "the rest": 69}, "states_at_the_fermi_level_per_eV_per_atom_of_its_element": {"Y 4d": 0.95, "Ag 4d": 0.034}}, "structure": {"cell": {"a": 3.363, "c": 16.986}, "sites": [["Y", "1a", 0, 0, 0], ["Mg", "2g", 0, 0, 0.2131], ["Mg", "2g", 0, 0, 0.4051], ["Ag", "1d", 0.5, 0.5, 0.5], ["Ag", "2h", 0.5, 0.5, 0.1194], ["Ag", "2h", 0.5, 0.5, 0.3101]], "relaxed_in": "r²SCAN", "starting_structure": "a calculated one from the Alexandria database"}, "ground_state": {"method": "r²SCAN", "program": "our DFT code", "energy_above_hull_meV_per_atom": 25, "magnetic_order": "none"}, "notes_on_the_results": {"notes": ["Within 1.5 eV of the Fermi level the density of states, per eV and atom and averaged over about 0.1 eV, is highest (0.46) at +0.70 eV. Within 1.5 eV of the Fermi level it is lowest (0.24) at the upper end of that range.", "The rest of the states lies in shells that aren't named, such as most elements' outer s, or in no orbital, as between the atoms. At the Fermi level it is so large that the named shells are a poor description. Most metals' empty p shells aren't projected on, so their neighbours' counts and shares take in part of that weight."]}, "run_times": {"this_property": ["Our DFT code, r²SCAN single point with density of states (10 atoms, 363 k-points, 1,600-point k-mesh for the density of states): 20 s on 16 vCPUs (AMD EPYC)."]}}